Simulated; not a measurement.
{"formula": "NaCoZnH6", "space_group": "P312", "property": "relaxed structure and formation energy", "method": {"name": "r²SCAN", "program": "dft", "known_error": "On compounds other than oxides and halides in our tests, it missed measured formation enthalpies by 0.06 eV per atom and volumes by 1.6% on average. Its competing phases and elements may have used any of our builds. Put on one zero, their energies agreed within 0.13 meV per atom in nine of ten, but about one magnetic run in fifty ended in another state."}, "notes": ["A learned potential took the relaxation's first steps, and DFT finished it. No distortion of lower symmetry was looked for, except any that an order of spins or orbitals brings, so the crystal may be unstable against one.", "The hull is built from a list of measured and predicted phases of these elements, in the same method. Most of those were relaxed by a learned potential and then loosely by DFT, which in a few left the potential's cell as it was.", "In our tests the cohesive energies of 22 transition metals missed by 0.4 eV per atom on average, and a compound carries its elements' errors in proportion.", "The formation energy leaves out zero-point energy, which matters with so much hydrogen.", "Our list of phases has no other structure of this formula, so none was compared.", "The gap in r²SCAN is typically 20 to 30% too narrow, by our tests."], "structure": {"cell": {"a": 4.403, "c": 4.864}, "sites": [["Na", "1a", 0, 0, 0], ["Co", "1d", "1/3", "2/3", 0.5], ["Zn", "1f", "2/3", "1/3", 0.5], ["H", "6l", 0.0521, 0.3995, 0.3064]], "relaxed_in": "r²SCAN", "before_relaxation": {"source": "a calculated one from the Alexandria database", "space_group": "P312", "cell": {"a": 4.423, "c": 4.823}, "sites": [["Na", "1a", 0, 0, 0], ["Co", "1d", "1/3", "2/3", 0.5], ["Zn", "1f", "2/3", "1/3", 0.5], ["H", "6l", 0.053, 0.405, 0.2997]]}}, "values": {"formation_energy_eV_per_atom": -0.131, "energy_above_hull_meV_per_atom": 0, "cohesive_energy_eV_per_atom": 2.5, "band_gap_eV": 1.89, "gap_is_direct": false, "least_direct_gap_eV": 2.1, "density_g_per_cm3": 3.12, "volume_Å3_per_atom": 9.07, "magnetic_order": "none", "dimensions_of_bonding": 3, "is_polar": false, "nearest_neighbours_Å": {"Co–H": 1.53, "Zn–H": 1.83, "Na–H": 2.23}, "neighbours": {"Na": "6 H at 2.23 Å [NaH₆ octahedron, angles 80 to 107°]", "Co": "6 H at 1.53 Å and 3 Zn at 2.54 Å [CoH₆ octahedron, angles 86 to 97°]", "Zn": "6 H at 1.83 Å and 3 Co at 2.54 Å [ZnH₆ octahedron, angles 73 to 97°]", "H": "1 Co at 1.53 Å, 1 Zn at 1.83 Å and 1 Na at 2.23 Å"}, "shortest_distances_of_other_pairs_Å": {"Na–Co": 3.52, "Na–Zn": 3.52}, "lowest_mixture_of_other_formulas": [{"formula": "H2", "share_of_atoms": 0.444}, {"formula": "Na3CoH6", "space_group": "Pnma", "share_of_atoms": 0.37, "formation_energy_eV_per_atom": -0.31, "structure_is_from": "OQMD"}, {"formula": "Co2Zn3", "space_group": "P4_132", "share_of_atoms": 0.185, "formation_energy_eV_per_atom": -0.069, "structure_is_from": "our own calculations"}], "energy_above_that_mixture_meV_per_atom": -3}, "notes_on_the_results": {"notes": ["Through its 6 H, Na shares corners with 6 Co and 6 Zn. Through its 6 H, Co shares edges with 3 Zn, and corners with 6 Na. Through its 6 H, Zn shares edges with 3 Co, and corners with 6 Na.", "The formation energy is relative to bcc Na, ferromagnetic fcc Co (lower in r²SCAN than its usual form), hcp Zn and H₂ molecules.", "No moments survive from a start with parallel spins.", "The band gap is indirect, from A to a point near k = (0.33, 0.33, 0.44). The least direct gap lies at a point near k = (0.33, 0.33, 0.44). Here k is in the reciprocal axes of the conventional cell."]}, "run_times": {"relaxation_and_ground_state": ["The learned potential PET-OMat, first guess at the structure, which DFT may not use (9 atoms): 7 s on 4 vCPUs (AMD EPYC).", "r²SCAN single point, 2 runs (9 atoms): 13 s (150 k-points, spin-polarised) and 18 s (648 k-points) on 4 vCPUs (Intel Xeon).", "r²SCAN relaxation (9 atoms, 150 k-points, 6 steps): 14 s on 4 vCPUs (Intel Xeon).", "r²SCAN single point with band energies, 2 runs (9 atoms, 5×5×5 k-mesh): 9 s (bands at 96 k-points) and 9 s (bands at 21 k-points) on 4 vCPUs (Intel Xeon).", "Together these used 4.7 vCPU-minutes."]}}